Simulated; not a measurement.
{"formula": "Sr3Zn2", "space_group": "P4/mbm", "property": "relaxed structure and formation energy", "method": {"name": "r²SCAN", "program": "dft", "known_error": "On alloys and other crystals with few anions or none in our tests, it missed measured formation enthalpies by 0.05 eV per atom and volumes by 1.5% on average. Its competing phases and elements may have used any of our builds. Put on one zero, their energies agreed within 0.13 meV per atom in nine of ten, but about one magnetic run in fifty ended in another state."}, "notes": ["A learned potential took the relaxation's first steps, and DFT finished it. No distortion of lower symmetry was looked for, except any that an order of spins or orbitals brings, so the crystal may be unstable against one.", "The hull is built from a list of measured and predicted phases of these elements, in the same method. Most of those were relaxed by a learned potential and then loosely by DFT, which in a few left the potential's cell as it was.", "The states at the Fermi level are averaged over about 0.1 eV.", "A label such as Sr1 counts that element's sites, in the structure's order.", "The formation energy is relative to fcc Sr (ferromagnetic in r²SCAN, unlike the real metal; the moments lower that metal by about 8 meV per Sr atom) and hcp Zn.", "Our list of phases has no other structure of this formula, so none was compared."], "structure": {"cell": {"a": 8.336, "c": 5.05}, "sites": [["Sr", "2a", 0, 0, 0], ["Sr", "4h", 0.1699, 0.6699, 0.5], ["Zn", "4g", 0.3914, 0.8914, 0]], "relaxed_in": "r²SCAN", "before_relaxation": {"source": "a calculated one from the Alexandria database", "space_group": "P4/mbm", "cell": {"a": 8.429, "c": 4.987}, "sites": [["Sr", "2a", 0, 0, 0], ["Sr", "4h", 0.1694, 0.6694, 0.5], ["Zn", "4g", 0.3872, 0.8872, 0]]}}, "values": {"formation_energy_eV_per_atom": -0.135, "energy_above_hull_meV_per_atom": 25, "cohesive_energy_eV_per_atom": 1.8, "band_gap_eV": 0.0, "states_at_fermi_level_per_eV_per_atom": 0.92, "unenhanced_sommerfeld_coefficient_mJ_per_K2_per_mol_of_atoms": 2.17, "density_g_per_cm3": 3.72, "volume_Å3_per_atom": 35.09, "magnetic_order": "none", "dimensions_of_bonding": 3, "is_polar": false, "nearest_neighbours_Å": {"Zn–Zn": 2.56, "Sr–Zn": 3.39}, "neighbours": {"Sr1": "4 Zn at 3.39 Å and 8 Sr at 3.99 Å [cuboctahedron]", "Sr2": "6 Zn (4 at 3.47 and 2 at 3.63 Å) and 9 Sr (4 at 3.99, 1 at 4.01 and 4 at 4.38 Å)", "Zn": "1 Zn at 2.56 Å and 8 Sr (2 at 3.39, 4 at 3.47 and 2 at 3.63 Å)"}, "lowest_mixture_of_other_formulas": [{"formula": "SrZn", "space_group": "Pnma", "share_of_atoms": 0.8, "formation_energy_eV_per_atom": -0.201, "structure_is_from": "the Materials Project"}, {"formula": "Sr", "share_of_atoms": 0.2}], "energy_above_that_mixture_meV_per_atom": 25}, "notes_on_the_results": {"notes": ["No lower state came from starting with parallel or opposed spins."]}, "run_times": {"relaxation_and_ground_state": ["The learned potential PET-MAD, first guess at the structure, which DFT may not use (10 atoms): 10 s on 4 vCPUs (AMD EPYC).", "r²SCAN single point, 8 runs (10 atoms): from 9 s (90 k-points, light settings) to 61 s (90 k-points, spin-polarised, light settings) on 4 vCPUs (AMD EPYC), summing to 3.5 min.", "r²SCAN single point, 3 runs (20 atoms, 54 k-points, spin-polarised, light settings): 12 to 18 s each on 16 vCPUs (AMD EPYC), summing to 48 s.", "r²SCAN relaxation, 3 runs (10 atoms): from 8 s (128 k-points, 4 steps) to 13 s (250 k-points, 5 steps) on 16 vCPUs (AMD EPYC), summing to 30 s.", "r²SCAN single point with band energies (10 atoms, 128 k-points, bands at 74 k-points): 11 s on 16 vCPUs (AMD EPYC).", "Together these used 39 vCPU-minutes."]}}